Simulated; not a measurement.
{"material": "amorphous Y₀.₆Al₀.₄O₁.₅ on 4H-SiC", "family": "amorphous insulators on GaN and silicon carbide", "design": {"channel": "4H-SiC", "host": "Y", "guest": "Al", "share": 0.4, "nitrogen": 0}, "what": "band alignment of amorphous Y₀.₆Al₀.₄O₁.₅ on 4H-SiC(0001)", "method": "The line-up is the mean of 10 stacks in r²SCAN, and the insulator's edges are the median of 6 vibrating cells in dielectric-dependent PBE0. All were quenched with the learned potential PET-MAD. The channel's edges are HSE06's, with spin–orbit coupling. The code is our DFT code, but for the channel's lattice and spin–orbit shift and the permittivity, which are VASP's. The interfaces are abrupt, with no interlayer. A stack has a gap if r²SCAN gives it over 0.3 eV at its one k-point. The others are averaged in, and the barriers are unsound if they are the majority. The optical permittivity is from r²SCAN in VASP.", "check_against_measurements": {"summary": "Barriers for holes were compared with 18 photoemission values from three groups, mostly of simple oxides on GaN. A change of insulator within one group's values was 0.63 eV off, against 1.03 eV for predicting no change, but among the metal oxides alone it was hardly better than predicting no change. Barriers for electrons failed the same check (1.6 eV off, no better than no change), and oxynitrides, the interface's own dipole and the other properties are unchecked.", "properties": {"barrier for holes": {"bar": "missed, with an error in a change of 0.63 eV, where 0.5 was allowed and predicting no change gives 1.03", "least_change_taken_as_resolved": "0.65 eV"}}, "failed": {"barrier for electrons": "an error in a change of 1.63 eV, against a bar of 0.50 and 1.60 for predicting no change"}}, "known_limit": "Against 12 measured cases on GaN and SiC, ten of this method's conduction edges were within about 0.8 eV, as often high as low. MgO's was about 3 eV too low, and that of an oxide of Al and Ti 1.5 eV too high. So a change in the barrier for electrons between insulators was no better than predicting none.", "caveats": ["By our own rule, a cell is partly crystallised if its cations' strongest Bragg peak is over half a perfect crystal's. Glassy ones have 0.15 to 0.4 of it, and some lie between.", "The hybrid's gaps of these glasses can miss those of real films by about 2 eV either way. Silica's is 9.9 eV against a measured 8.9 (Afanas'ev and Stesmans, 2000), and MgO's barriers on GaN are 2.3 eV for holes and 0.1 for electrons, against a measured 1.2 and 2.8 (Supardan and colleagues, 2019)."], "percent_of_stacks_with_a_gap": 100.0, "channel_gap_ev": 3.137, "values": {"electron_barrier_ev": 0.759, "hole_barrier_ev": 2.309, "insulator_gap_ev": 6.205, "density_g_cm3": 4.285, "optical_permittivity": 3.353}, "standard_errors_of_sampling": {"electron_barrier_ev": 0.143, "hole_barrier_ev": 0.148, "insulator_gap_ev": 0.107, "density_g_cm3": 0.037, "optical_permittivity": 0.024}, "partly_crystallised_but_counted_with_the_rest": {"stacks": "0 of 10", "cells_of_the_glass": "0 of 6"}, "definitions": "The barrier for holes is the channel's valence edge less the insulator's, and that for electrons is the insulator's conduction edge less the channel's. By our own rule, the glass's valence edge passes over one filled level for every 20 anions, which in oxides usually puts it 0.2 to 0.7 eV under the highest, and with nitrogen can put it further. Its conduction edge passes over up to as many empty levels that are spread over fewer than ten atoms.", "run_times": ["r²SCAN and HSE06 on the channel's crystal in our DFT code (8 atoms): 8 s on 16 vCPUs (Intel Xeon).", "melt, quench and vibrations of the glass with PET-MAD, 6 runs (105 atoms): 1,989 to 2,184 s each on 4 vCPUs (AMD EPYC).", "r²SCAN relaxation of the glass in our DFT code, 6 runs (105 atoms): 94 to 702 s each on 16 vCPUs (AMD EPYC, Intel Xeon).", "levels of the glass in our DFT code, once with HSE06 and twice with dielectric-dependent PBE0, 6 runs (105 atoms): 182 to 399 s each on 16 vCPUs (AMD EPYC, Intel Xeon).", "melt and quench of the insulator on the channel with PET-MAD, 10 runs (280 atoms): 709 to 1,714 s each on 16 vCPUs (AMD EPYC, Intel Xeon).", "r²SCAN relaxation of the stack in our DFT code, 10 runs (376 atoms): 167 to 367 s each on 16 vCPUs (AMD EPYC)."]}